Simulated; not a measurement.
{"formula": "Na2BaMg(PO4)2", "space_group": "P-3", "property": "phonon spectrum", "method": {"name": "harmonic phonons by finite displacements in r²SCAN", "program": "The DFT code for the forces and phonopy 4.13 for the interpolation, with our own scripts for the force constants and sums", "known_error": "In our tests of r²SCAN on insulators without moments, the highest optical frequency at Γ, without any longitudinal shift, was typically 1.3% from the measured one (91 crystals) and the entropy at 298 K 1.2% (62), with nine in ten within about 6 and 4%, but one soft polar mode was 30% too low."}, "notes": ["The force constants are from frozen waves at 4 distinct wavevectors, on a superlattice that is at least 10 Å across.", "The LO–TO splitting is from Born charges and ε∞ found by perturbation theory with r²SCAN.", "The optical frequencies at Γ are without the shift of the longitudinal modes.", "The sums over the modes are given whether or not the crystal survives to each temperature, and leave out anharmonicity and thermal expansion.", "An instability between the calculated wavevectors could be missed, as could a weak one to a uniform strain.", "The Debye temperature is that of a Debye spectrum with the same mean frequency, and can lie far from the usual one, which rests on the sound waves.", "The dispersion's lines are in the reciprocal axes of the conventional cell, and run from Γ up to the wave that doubles the primitive cell. A point with * is interpolated, which is least sure for the lowest branches, and can make a real mode imaginary. At ζ = 0 the longitudinal modes have their shift for that direction.", "The remaining notes are on the crystal's structure and ground state.", "The gap in r²SCAN is typically 20 to 30% too narrow, by our tests."], "structure": {"cell": {"a": 5.299, "c": 6.966}, "sites": [["Na", "2d", "1/3", "2/3", 0.3203], ["Ba", "1a", 0, 0, 0], ["Mg", "1b", 0, 0, 0.5], ["P", "2d", "1/3", "2/3", 0.7563], ["O", "2d", "1/3", "2/3", 0.9754], ["O", "6g", 0.1282, 0.3565, 0.678]], "relaxed_in": "r²SCAN", "starting_structure": "a measured one from the Crystallography Open Database"}, "values": {"has_imaginary_modes": false, "highest_frequency_cm-1": 1147, "optical_frequencies_at_gamma_cm-1": [93, 93, 123, 123, 138, 146, 157, 172, 182, 182, 194, 202, 202, 205, 205, 220, 220, 245, 317, 317, 370, 410, 410, 435, 435, 548, 575, 575, 575, 575, 585, 973, 975, 1002, 1002, 1021, 1021, 1076, 1119], "highest_longitudinal_frequency_at_gamma_cm-1": 1147, "frequencies_at_zone_boundary_cm-1": {"L": [42, 77, 94, 103, 131, 137, 152, 154, 158, 165, 170, 175, 191, 200, 204, 211, 218, 242, 244, 251, 259, 315, 325, 340, 407, 422, 423, 457, 551, 564, 570, 580, 584, 599, 965, 969, 1001, 1028, 1048, 1066, 1090, 1121], "A": [42, 42, 102, 102, 121, 128, 128, 138, 141, 141, 151, 164, 173, 197, 202, 202, 212, 212, 228, 228, 260, 322, 322, 417, 417, 417, 427, 427, 570, 570, 580, 580, 580, 588, 974, 977, 1001, 1001, 1022, 1022, 1120, 1147], "M": [56, 78, 84, 102, 118, 118, 130, 138, 155, 160, 181, 190, 191, 203, 204, 205, 234, 237, 253, 254, 260, 317, 321, 350, 400, 422, 433, 440, 558, 565, 566, 585, 591, 595, 964, 969, 1003, 1028, 1038, 1075, 1086, 1128]}, "dispersion_cm-1": {"(ζ, 0, 0)": {"ζ = 0": [0, 0, 0, 93, 108, 123, 123, 138, 146, 157, 172, 182, 182, 194, 202, 205, 205, 220, 220, 235, 245, 317, 370, 387, 410, 415, 435, 435, 548, 575, 575, 575, 585, 591, 973, 975, 1002, 1002, 1021, 1076, 1117, 1119], "ζ = 1/4*": [49, 62, 82, 99, 112, 131, 136, 142, 150, 159, 167, 176, 187, 198, 203, 206, 217, 218, 226, 246, 254, 319, 351, 369, 406, 421, 432, 436, 550, 565, 577, 583, 588, 592, 968, 972, 1002, 1020, 1025, 1075, 1100, 1126], "ζ = 1/2": [56, 78, 84, 102, 118, 118, 130, 138, 155, 160, 181, 190, 191, 203, 204, 205, 234, 237, 253, 254, 260, 317, 321, 350, 400, 422, 433, 440, 558, 565, 566, 585, 591, 595, 964, 969, 1003, 1028, 1038, 1075, 1086, 1128]}, "(ζ, ζ, 0)": {"ζ = 0": [0, 0, 0, 93, 108, 123, 123, 138, 146, 157, 172, 182, 182, 194, 202, 205, 205, 220, 220, 235, 245, 317, 370, 387, 410, 415, 435, 435, 548, 575, 575, 575, 585, 591, 973, 975, 1002, 1002, 1021, 1076, 1117, 1119], "ζ = 1/3*": [76, 76, 76, 117, 117, 132, 136, 136, 160, 164, 182, 182, 196, 196, 217, 217, 221, 240, 247, 254, 254, 327, 327, 329, 406, 420, 420, 448, 560, 560, 568, 582, 595, 595, 966, 966, 1025, 1025, 1032, 1078, 1078, 1122], "ζ = 1/2": [56, 78, 84, 102, 118, 118, 130, 138, 155, 160, 181, 190, 191, 203, 204, 205, 234, 237, 253, 254, 260, 317, 321, 350, 400, 422, 433, 440, 558, 565, 566, 585, 591, 595, 964, 969, 1003, 1028, 1038, 1075, 1086, 1128]}, "(0, 0, ζ)": {"ζ = 0": [0, 0, 0, 93, 93, 123, 123, 138, 152, 157, 182, 182, 194, 202, 202, 205, 205, 220, 220, 229, 245, 317, 317, 410, 410, 420, 435, 435, 575, 575, 575, 575, 584, 585, 975, 975, 1002, 1002, 1021, 1021, 1119, 1147], "ζ = 1/4*": [37, 37, 69, 88, 88, 130, 130, 145, 153, 159, 160, 160, 196, 200, 202, 202, 212, 212, 224, 224, 256, 319, 319, 413, 413, 419, 432, 432, 571, 571, 579, 579, 582, 587, 974, 977, 1002, 1002, 1022, 1022, 1120, 1147], "ζ = 1/2": [42, 42, 102, 102, 121, 128, 128, 138, 141, 141, 151, 164, 173, 197, 202, 202, 212, 212, 228, 228, 260, 322, 322, 417, 417, 417, 427, 427, 570, 570, 580, 580, 580, 588, 974, 977, 1001, 1001, 1022, 1022, 1120, 1147]}}, "density_of_states": {"bin_width_cm-1": 100, "percent_of_modes": [7, 26, 17, 7, 10, 14, 0, 0, 0, 5, 11, 3]}, "mean_frequency_cm-1": 428, "mean_frequency_by_element_cm-1": {"Na": 176, "Ba": 102, "Mg": 324, "P": 648, "O": 489}, "debye_temperature_of_the_mean_frequency_K": 820, "widest_gap_cm-1": 362, "branch_groups": [{"branches": 21, "range_cm-1": [0, 264], "kinetic_energy_percent": {"O": 47, "Na": 28, "Ba": 14}}, {"branches": 7, "range_cm-1": [315, 457], "kinetic_energy_percent": {"O": 62, "Mg": 34}}, {"branches": 6, "range_cm-1": [547, 602], "kinetic_energy_percent": {"O": 73, "P": 24}}, {"branches": 2, "range_cm-1": [964, 977], "kinetic_energy_percent": {"O": 99}}, {"branches": 6, "range_cm-1": [1001, 1147], "kinetic_energy_percent": {"O": 58, "P": 42}}], "zero_point_energy_meV_per_atom": 79.5, "vibrational_free_energy_meV_per_atom": {"50 K": 79, "100 K": 78, "200 K": 68, "298 K": 51, "600 K": -34, "1000 K": -200}, "vibrational_entropy_J_per_K_mol_atoms": {"50 K": 1.4, "100 K": 5.4, "200 K": 13.3, "298 K": 19.7, "600 K": 33.7, "1000 K": 45.5}, "isochoric_heat_capacity_J_per_K_mol_atoms": {"50 K": 3.2, "100 K": 8.4, "200 K": 14.4, "298 K": 17.6, "600 K": 22.1, "1000 K": 23.8}, "isochoric_specific_heat_at_298_K_J_per_g_K": 0.621, "mean_on_site_force_constant_N_per_m": {"Na": 47, "Ba": 111, "Mg": 164, "P": 1030, "O": 327}, "rms_displacement_along_one_axis_at_298_K_Å": {"Na": 0.123, "Ba": 0.094, "Mg": 0.076, "P": 0.069, "O": 0.1}, "rms_displacement_along_one_axis_at_0_K_Å": {"Na": 0.068, "Ba": 0.038, "Mg": 0.05, "P": 0.04, "O": 0.061}, "rms_displacement_by_axis_at_298_K_Å": {"Na": {"c": 0.135, "perpendicular to c": 0.116}, "Ba": {"c": 0.069, "perpendicular to c": 0.105}, "Mg": {"c": 0.074, "perpendicular to c": 0.077}, "P": {"c": 0.069, "perpendicular to c": 0.069}, "O": {"c": 0.097, "perpendicular to c": 0.102}}}, "ground_state": {"method": "r²SCAN", "program": "dft", "energy_above_hull_meV_per_atom": 0, "magnetic_order": "none"}, "notes_on_the_results": {"notes": ["The zone's boundary is listed only where a wave doubles the cell. The softest mode there has 56% of its kinetic energy on Ba and 31% on O, and moves the atoms mostly perpendicular to c. O moves furthest."]}, "run_times": {"this_property": ["r²SCAN single point, 17 runs (14 atoms, 72 k-points): 8 to 16 s each on 4 vCPUs (AMD EPYC), summing to 3.9 min.", "r²SCAN single point, 52 runs (28 atoms, 36 k-points): 7 to 13 s each on 16 vCPUs (AMD EPYC), summing to 8.5 min.", "r²SCAN DFPT permittivity and Born charges with their ground state (14 atoms, 72 k-points, further k-points of its own for the field's response): 10 s on 16 vCPUs (AMD EPYC).", "phonopy, phonon spectrum and thermal properties from given force constants (14 atoms): 7 s on 4 vCPUs (AMD EPYC).", "phonopy, phonon density of states from given force constants (14 atoms): 4 s on 4 vCPUs (AMD EPYC).", "phonopy, phonon dispersion from given force constants (14 atoms): 2 s on 4 vCPUs (AMD EPYC).", "Together these used 2.6 vCPU-hours."]}}